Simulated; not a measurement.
{"formula": "Cs4PCl", "space_group": "R-3m", "property": "spin–orbit splittings at the band edges", "method": {"name": "r²SCAN with spin–orbit coupling", "program": "dft", "known_error": "In our tests on 11 semiconductors with no atom heavier than tellurium, r²SCAN's split-off energies were typically 5% under the measured ones (in Carrier and Wei, arXiv:cond-mat/0403409), while its gaps are usually too narrow, and its spin splittings have had only one test against measurement (Sakano et al., arXiv:1205.3005)."}, "notes": ["The bands, and so the gap, were made self-consistent with spin–orbit coupling, with no atom moved.", "The crystal has an inversion, which with time reversal keeps every level twofold, so no band's spins are split.", "Coordinates of k are in the reciprocal axes of the conventional cell."], "caution": "The crystal's structure or ground state is in some doubt; see the notes after the results.", "values": {"r²SCAN_gap_without_the_coupling_eV": 0.24, "r²SCAN_gap_with_the_coupling_eV": 0.23, "valence_top_at": "near k = (0.5, 0, 0.44)", "conduction_bottom_at": "Γ", "valence_spin_splitting_meV": 0, "valence_spin_splitting_coefficient_α_eV_Å": 0, "conduction_spin_splitting_meV": 0, "conduction_spin_splitting_coefficient_α_eV_Å": 0}, "structure": {"cell": {"a": 6.038, "c": 26.945}, "sites": [["Cs", "6c", 0, 0, 0.1225], ["Cs", "6c", 0, 0, 0.3672], ["P", "3a", 0, 0, 0], ["Cl", "3b", 0, 0, 0.5]], "relaxed_in": "r²SCAN+rVV10", "starting_structure": "a calculated one from the Alexandria database"}, "ground_state": {"method": "r²SCAN+rVV10", "program": "dft", "energy_above_hull_meV_per_atom": 58, "magnetic_order": "none"}, "notes_on_the_results": {"notes": ["Without the coupling, neither edge is a threefold level that lies clear of the other bands, so no split-off energy is given.", "The remaining notes are on the crystal's structure and ground state.", "The crystal's relaxation began in space group C2/m with 6 atoms in the primitive cell, and ended within 0.03 Å of the higher symmetry of space group R-3m.", "In r²SCAN+rVV10, a gap as narrow as this crystal's is often half the real one, or less."]}, "run_times": {"this_property": ["r²SCAN single point, 2 runs (6 atoms): 8 s (32 k-points) and 16 s (144 k-points) on 4 vCPUs (Intel Xeon).", "r²SCAN single point with band energies (6 atoms, 75 k-points, bands at 150 k-points): 11 s on 16 vCPUs (Intel Xeon).", "r²SCAN single point with band energies (6 atoms, 75 k-points, bands at 43 k-points): 15 s on 4 vCPUs (Intel Xeon).", "r²SCAN+SOC single point with band energies (6 atoms, 63 k-points, with a search for the band edges over many further k-points): 13 s on 16 vCPUs (Intel Xeon).", "Together these used 9.0 vCPU-minutes."]}}